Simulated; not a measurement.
{"formula": "TiTa2B6", "space_group": "P6/mmm", "property": "relaxed structure and formation energy", "method": {"name": "r²SCAN", "program": "dft", "known_error": "On alloys and other crystals with few anions or none in our tests, it missed measured formation enthalpies by 0.05 eV per atom and volumes by 1.5% on average. Its competing phases and elements may have used any of our builds. Put on one zero, their energies agreed within 0.13 meV per atom in nine of ten, but about one magnetic run in fifty ended in another state."}, "notes": ["A learned potential took the relaxation's first steps, and DFT finished it. No distortion of lower symmetry was looked for, except any that an order of spins or orbitals brings, so the crystal may be unstable against one.", "The values with spin–orbit coupling rest on a further run, with no atom moved. All the others leave it out.", "The hull is built from a list of measured and predicted phases of these elements, in the same method. Most of those were relaxed by a learned potential and then loosely by DFT, which in a few left the potential's cell as it was.", "In our tests the cohesive energies of 22 transition metals missed by 0.4 eV per atom on average, and a compound carries its elements' errors in proportion.", "The states at the Fermi level are averaged over about 0.1 eV.", "The formation energy is relative to ω-Ti (lower in r²SCAN than its usual form), bcc Ta and α-rhombohedral B.", "Our list of phases has no other structure of this formula, so none was compared."], "structure": {"cell": {"a": 5.323, "c": 3.268}, "sites": [["Ti", "1a", 0, 0, 0], ["Ta", "2c", "1/3", "2/3", 0], ["B", "6k", 0.3307, 0, 0.5]], "relaxed_in": "r²SCAN", "before_relaxation": {"source": "a guess, made by putting other elements into a known structure and scaling its cell", "space_group": "P6/mmm", "cell": {"a": 5.281, "c": 3.301}, "sites": [["Ti", "1a", 0, 0, 0], ["Ta", "2c", "1/3", "2/3", 0], ["B", "6k", 0.3349, 0, 0.5]]}}, "values": {"formation_energy_eV_per_atom": -0.857, "energy_above_hull_meV_per_atom": 19, "cohesive_energy_eV_per_atom": 7.27, "band_gap_eV": 0.0, "states_at_fermi_level_per_eV_per_atom": 0.23, "unenhanced_sommerfeld_coefficient_mJ_per_K2_per_mol_of_atoms": 0.55, "density_g_per_cm3": 9.83, "volume_Å3_per_atom": 8.91, "magnetic_order": "none", "formation_energy_with_spin_orbit_eV_per_atom": -0.853, "band_gap_with_spin_orbit_eV": 0.0, "states_at_fermi_level_with_spin_orbit_per_eV_per_atom": 0.24, "dimensions_of_bonding": 3, "is_polar": false, "nearest_neighbours_Å": {"B–B": 1.76, "Ti–B": 2.4, "Ta–B": 2.42}, "neighbours": {"Ti": "12 B at 2.40 Å, 6 Ta at 3.07 Å and 2 Ti at 3.27 Å", "Ta": "12 B at 2.42 Å, 3 Ti at 3.07 Å and 5 Ta (3 at 3.07 and 2 at 3.27 Å)", "B": "3 B (2 at 1.76 and 1 at 1.80 Å), 2 Ti at 2.40 Å and 4 Ta at 2.42 Å"}, "lowest_mixture_of_other_formulas": [{"formula": "Ti2TaB6", "space_group": "P6/mmm", "share_of_atoms": 0.5, "formation_energy_eV_per_atom": -1.007, "structure_is_from": "Alexandria"}, {"formula": "Ta5B12", "space_group": "R-3m", "share_of_atoms": 0.354, "formation_energy_eV_per_atom": -0.711, "structure_is_from": "our own calculations"}, {"formula": "Ta3B4", "space_group": "Immm", "share_of_atoms": 0.146, "formation_energy_eV_per_atom": -0.827, "structure_is_from": "the Materials Project"}], "energy_above_that_mixture_meV_per_atom": 19}, "notes_on_the_results": {"notes": ["No lower state came from starting with parallel or opposed spins."]}, "run_times": {"relaxation_and_ground_state": ["The learned potential PET-MAD, first guess at the structure, which DFT may not use (9 atoms): 13 s on 4 vCPUs (AMD EPYC).", "r²SCAN single point, 4 runs (9 atoms): from 7 s (175 k-points, spin-polarised) to 12 s (1,500 k-points) on 4 vCPUs, summing to 34 s.", "r²SCAN relaxation (9 atoms, 588 k-points, 5 steps): 10 s on 4 vCPUs (AMD EPYC).", "r²SCAN single point, 6 runs (light settings): from 5 s (9 atoms, 588 k-points) to 12 s (18 atoms, 294 k-points, spin-polarised) on 4 vCPUs (AMD EPYC), summing to 42 s.", "r²SCAN single point, 2 runs (18 atoms, spin-polarised, light settings): 8 s (288 k-points) and 9 s (264 k-points) on 16 vCPUs (AMD EPYC).", "r²SCAN single point with band energies (9 atoms, 768 k-points, bands at 232 k-points): 9 s on 4 vCPUs (AMD EPYC).", "r²SCAN single point with density of states (9 atoms, 324 k-points, 2,592-point k-mesh for the density of states): 10 s on 4 vCPUs (AMD EPYC).", "r²SCAN+SOC single point with density of states (9 atoms, 324 k-points, 2,592-point k-mesh for the density of states): 12 s on 16 vCPUs (AMD EPYC).", "Together these used 16 vCPU-minutes."]}}